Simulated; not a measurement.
{"formula": "TlOsF6", "space_group": "R-3m", "property": "magnetic ordering temperature, exchange couplings and magnons", "method": {"name": "r²SCAN fit to collinear orders' energies, with a classical Monte Carlo", "program": "The DFT code and UppASD 6.0.2", "known_error": "On insulators in our tests, it came within a quarter of the measured ordering temperature for 8 of 17, and was mostly too high."}, "notes": ["The couplings are from the energies of collinear orders, with the relaxed crystal held. 12 runs were made, in cells of up to 32 atoms. The k-meshes have 16 to 36 points.", "The Curie–Weiss temperature is much rougher than an ordering temperature, and can have the wrong sign where couplings compete.", "A coupling's neighbours are the number of such pairs that an atom of its first site has, on average.", "With the same couplings, quantum spins S would have mean-field and Curie–Weiss temperatures (S + 1)/S times as large as these classical ones.", "The values leave out spin–orbit coupling.", "The remaining notes are on the crystal's structure and ground state.", "With spin–orbit coupling a gap in r²SCAN is usually too narrow, so it needn't be nearer the real one than the gap without.", "The magnetic orders were compared without spin–orbit coupling, which is strong on Os, and can change which is lowest.", "r²SCAN can choose the wrong magnetic order, or give one to a crystal that really has none."], "caution": "Some of these results are doubtful; see the notes after them.", "structure": {"cell": {"a": 5.524, "c": 15.351}, "sites": [["Tl", "3a", 0, 0, 0], ["Os", "3b", 0, 0, 0.5], ["F", "18h", 0.1601, 0.8399, 0.4281]], "relaxed_in": "r²SCAN", "starting_structure": "a calculated one from the Alexandria database"}, "values": {"neel_temperature_K": 2.9, "mean_field_temperature_K": 7.1, "curie_weiss_temperature_K": -14, "model_keeps_the_order": true, "magnon_bandwidth_meV": null, "mean_spins_with_what_they_induce_μB": {"Os": 3.0}, "chief_couplings": [{"pair": "Os–Os", "distance_Å": 5.52, "neighbours": 6, "spins": "67% opposed", "J_meV": -0.55}, {"pair": "Os–Os", "distance_Å": 6.03, "neighbours": 6, "spins": "33% opposed", "J_meV": 0.04}, {"pair": "Os–Os", "distance_Å": 8.18, "neighbours": 6, "spins": "opposed", "J_meV": -0.11}]}, "ground_state": {"method": "r²SCAN", "program": "dft", "energy_above_hull_meV_per_atom": 30, "magnetic_order": "antiferromagnetic"}, "notes_on_the_results": {"notes": ["They are fitted to E = −Σ J e·e over pairs of unit vectors, so a positive J favours parallel spins. There are 3 couplings, out to 8.2 Å, which take in those of longer bonds. The fit misses the energies by 0.00 meV per spin, where those energies span 2.8 meV per spin.", "All of one atom's couplings add up to: Os +1.82 meV. In such a sum each counts as positive where it favours this order. In the model, parallel spins lie 2.8 meV per spin above this order, with the structure held.", "Cooled in UppASD, the model ends in a spiral or canted state, 0.01 meV per spin below this order. That gain is only 0.8% of the cooled state's energy. In that state the Os–Os pairs at 5.52 Å that are parallel in this order have a mean cosine of +0.62, and the Os–Os pairs at 5.52 Å that are opposed in this order have a mean cosine of −0.90. That is so near to this order that it counts as the same.", "Couplings that oppose this order cancel 39% of those that favour it. The Monte Carlo's figure is sensitive to errors in that share.", "Since this order isn't stable in the model, it has no magnons.", "The remaining notes are on the crystal's structure and ground state.", "The crystal lies 30 meV per atom above another structure of this formula, one from our own calculations in space group R-3.", "Without a U, the gap in r²SCAN of a compound with moments on an open d shell can be several times too narrow."]}, "run_times": {"this_property": ["r²SCAN single point, 6 runs (16 atoms, spin-polarised): from 17 s (32 k-points) to 27 s (36 k-points) on 4 vCPUs (Intel Xeon), summing to 2.3 min.", "r²SCAN single point, 6 runs (32 atoms, 16 k-points, spin-polarised): 7 to 15 s each on 16 vCPUs (Intel Xeon), summing to 67 s.", "UppASD, classical Heisenberg Monte Carlo temperature scan with the model's ground state (2 spins and 18 couplings per cell, supercells of some thousands of spins): 32 s on 16 vCPUs (AMD EPYC).", "Together these used 36 vCPU-minutes."]}}